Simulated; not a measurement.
{"formula": "Tl2SrSnCl6", "space_group": "R3", "property": "effective masses", "method": {"name": "r²SCAN+rVV10 without spin–orbit coupling or phonons, as the bare bands' conductivity masses, averaged over each edge's carriers at 300 K", "program": "The DFT code and BoltzTraP2 26.3.1", "known_error": "In our tests against HSE06 with spin–orbit coupling, r²SCAN's mean masses were 8% off for the electrons of 12 semiconductors and 13% off for the holes of nine, which were mostly too light."}, "notes": ["A carrier's mass is the harmonic mean over directions.", "The distance to the next band is the least at one k-point, among the states within 0.1 eV of the edge.", "Spin–orbit coupling on its heavy atoms can change the masses markedly.", "Coordinates of k are in the reciprocal axes of the conventional cell.", "The remaining notes are on the crystal's structure and ground state.", "Without spin–orbit coupling, the gap in r²SCAN+rVV10 of a halide of Tl or Pb is typically about 10% too narrow.", "With spin–orbit coupling a gap in r²SCAN+rVV10 is usually too narrow, so it needn't be nearer the real one than the gap without."], "caution": "The crystal's structure or ground state is in some doubt; see the notes after the results.", "values": {"electron_mass_mₑ": 1.4, "electron_masses_by_direction_mₑ": {"in the ab plane": 3.1, "along c": 0.69}, "electron_density_of_states_mass_mₑ": 1.8, "effective_density_of_conduction_states_at_300_K_per_cm3": 6.2e+19, "conduction_bottom_at": "zone-boundary point k = (0, 0, 1.5)", "distance_to_the_next_conduction_band_eV": 0.54, "hole_mass_mₑ": 2.6, "hole_masses_by_direction_mₑ": {"in the ab plane": 1.9, "along c": 8.1}, "hole_density_of_states_mass_mₑ": 2.4, "effective_density_of_valence_states_at_300_K_per_cm3": 9.1e+19, "valence_top_at": "zone-boundary point k = (0, 0, 1.5)", "distance_to_the_next_valence_band_eV": 0.66}, "structure": {"cell": {"a": 7.859, "c": 17.593}, "sites": [["Tl", "3a", 0, 0, 0], ["Tl", "3a", 0, 0, 0.5004], ["Sr", "3a", 0, 0, 0.2378], ["Sn", "3a", 0, 0, 0.7377], ["Cl", "9b", 0.0777, 0.3748, 0.7984], ["Cl", "9b", 0.0918, 0.7234, 0.307]], "relaxed_in": "r²SCAN+rVV10", "starting_structure": "a calculated one from the Alexandria database"}, "ground_state": {"method": "r²SCAN+rVV10", "program": "dft", "energy_above_hull_meV_per_atom": 69, "magnetic_order": "none"}, "notes_on_the_results": {"notes": ["The remaining notes are on the crystal's structure and ground state.", "The crystal's relaxation moved far from the starting structure."]}, "run_times": {"this_property": ["r²SCAN+rVV10 single point with band energies (10 atoms, 3×3×3 k-mesh, bands at 30 k-points): 15 s on 4 vCPUs (Intel Xeon).", "r²SCAN+rVV10 single point with band energies, 4 runs (10 atoms, 3×3×3 k-mesh): from 11 s to 16 s (both of those: bands at 199 k-points) on 16 vCPUs, summing to 54 s.", "BoltzTraP2, band interpolation and Boltzmann transport (10 atoms, 2 bands, 396 irreducible k-points): 3 s on 4 vCPUs (AMD EPYC).", "Together these used 16 vCPU-minutes."]}}